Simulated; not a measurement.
{"formula": "VOF2", "space_group": "P1", "property": "effective masses", "method": {"name": "r²SCAN+U without spin–orbit coupling or phonons, as the bare bands' conductivity masses, averaged over each edge's carriers at 300 K", "program": "The DFT code and BoltzTraP2 26.3.1"}, "notes": ["A carrier's mass is the harmonic mean over directions.", "The distance to the next band is the least at one k-point, among the states within 0.1 eV of the edge.", "The moments are held in their order, which a real crystal may have lost at 300 K. Another order, even of nearly the same energy, can halve or double a heavy mass.", "Values are capped at 50 mₑ. A heavier mass is only rough, and the interpolation's noise can make it far too light.", "These masses can depend strongly on the U, and with the same U two codes differed by a quarter in one of our tests. Real carriers in such a crystal may hop as small polarons, which are left out.", "The remaining notes are on the crystal's structure and ground state.", "In our tests on five chlorides and bromides, the gap in r²SCAN with a U was up to 1.5 eV too narrow. We have tested no fluoride, whose gap may be several eV too narrow.", "r²SCAN+U can choose the wrong magnetic order, or give one to a crystal that really has none."], "caution": "Some of these results are doubtful; see the notes after them.", "values": {"electron_mass_mₑ": 11, "electron_masses_by_direction_mₑ": {"at 13° from b": 6.4, "at 16° from [101]": 8.9, "at 35° from [10−1]": "over 50"}, "electron_density_of_states_mass_mₑ": 9.0, "effective_density_of_conduction_states_at_300_K_per_cm3": 6.7e+20, "distance_to_the_next_conduction_band_of_its_spin_eV": 0.05, "hole_mass_mₑ": 6.9, "hole_masses_by_direction_mₑ": {"along b": 2.3, "at 26° from [111]": "over 50", "at 27° from [10−1]": "over 50"}, "hole_density_of_states_mass_mₑ": 8.3, "effective_density_of_valence_states_at_300_K_per_cm3": 6e+20, "distance_to_the_next_valence_band_of_its_spin_eV": 0.04}, "structure": {"cell": {"a": 5.173, "b": 5.287, "c": 12.576, "alpha": 91.87, "beta": 90.51, "gamma": 119.35}, "sites": [["V", "1a", 0, 0, 0], ["V", "1a", 0.0123, 0.0274, 0.5049], ["V", "1a", 0.3142, 0.64, 0.1628], ["V", "1a", 0.3343, 0.6949, 0.6713], ["V", "1a", 0.6712, 0.2943, 0.3378], ["V", "1a", 0.6867, 0.3597, 0.8374], ["O", "1a", 0.1041, 0.3508, 0.0868], ["O", "1a", 0.2215, 0.3089, 0.5821], ["O", "1a", 0.4175, 0.9842, 0.7452], ["O", "1a", 0.5798, 0.0277, 0.2501], ["O", "1a", 0.7932, 0.1897, 0.4406], ["O", "1a", 0.8955, 0.6512, 0.9122], ["F", "1a", 0.0628, 0.5369, 0.2858], ["F", "1a", 0.1272, 0.8649, 0.1166], ["F", "1a", 0.206, 0.8005, 0.5443], ["F", "1a", 0.2759, 0.1557, 0.3824], ["F", "1a", 0.3915, 0.1747, 0.9457], ["F", "1a", 0.4336, 0.4978, 0.7793], ["F", "1a", 0.5544, 0.5045, 0.2256], ["F", "1a", 0.6088, 0.8227, 0.0535], ["F", "1a", 0.719, 0.8264, 0.6116], ["F", "1a", 0.7574, 0.6687, 0.4148], ["F", "1a", 0.8712, 0.1348, 0.8815], ["F", "1a", 0.9219, 0.4688, 0.7115]], "relaxed_in": "r²SCAN+U (U = 1 eV on V)", "starting_structure": "a calculated one from the Materials Project"}, "ground_state": {"method": "r²SCAN+U", "program": "dft", "energy_above_hull_meV_per_atom": 33, "magnetic_order": "antiferromagnetic", "kind_of_order_is_decided_in_this_method": false}, "notes_on_the_results": {"notes": ["Electrons: 6.44 mₑ at 13° from b, 8.89 at 16° from [101] and 610 at 35° from [10−1], with a harmonic mean of 11.1. Their density-of-states mass, with all bands and valleys, is 8.95 mₑ. At the edge's own wavevector, the next band of its spin lies 0.22 eV higher. Among the states within 0.1 eV of the edge, that vertical distance falls to about 0.05 eV.", "Holes: 2.32 mₑ along b, 1100 at 26° from [111] and 3300 at 27° from [10−1], with a harmonic mean of 6.93. Their density-of-states mass, with all bands and valleys, is 8.31 mₑ. At the edge's own wavevector, the next band of its spin lies 0.15 eV lower. Among the states within 0.1 eV of the edge, that vertical distance falls to about 0.04 eV.", "The gap of these bands, 1.44 eV, is well under HSE06's, 2.72, but HSE06 can overstate the gaps of such compounds, so either may be the nearer.", "The magnetic cell is twice as large as the crystal's primitive cell. That folds the bands, so the next band can be the same one, brought from another wavevector.", "The remaining notes are on the crystal's structure and ground state.", "The crystal lies 33 meV per atom above another structure of this formula, one from our own calculations in space group Cc.", "The magnetic order is undecided, since the lowest states are too close to rank with confidence."], "on_the_method": {"known_error": "We have no test on magnets or on bands as narrow as its electrons' and holes', whose masses depend strongly on the functional and the U, and whose real carriers often hop as small polarons."}}, "run_times": {"this_property": ["r²SCAN+U single point with band energies, 5 runs (48 atoms, 84 k-points, spin-polarised): from 97 s (bands at 1 k-point) to 11 min (bands at 297 k-points) on 16 vCPUs (Intel Xeon), summing to 34 min.", "BoltzTraP2, band interpolation and Boltzmann transport (48 atoms, 24 bands, 307 irreducible k-points): 5 s on 4 vCPUs (AMD EPYC).", "Together these used 9.1 vCPU-hours."]}}